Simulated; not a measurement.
{"formula": "CsAuSnS3", "space_group": "C2/m", "property": "Bader charges", "method": {"name": "r²SCAN+rVV10, with Bader's analysis of the density", "program": "our DFT code", "known_error": "In our tests on over 100 crystals, our DFT code's and VASP's mean charges of an element differed by 0.01 e in the median, and by about 0.3 e at most, in perchlorates, where our DFT code's match a calculation with all the electrons."}, "notes": ["Sites are numbered by element in the order of the structure's list, and are given only where an element's atoms differ by 0.05 e or more.", "A Bader charge is not an oxidation state: in a salt it's usually smaller, and in an alloy it also counts how the atoms share the space.", "Our own script averages the atoms' charges, and gives any maximum of the density on a bond between two like atoms of a non-metal or metalloid to those atoms.", "The values leave out spin–orbit coupling.", "The remaining notes are on the crystal's structure and ground state.", "The gap in r²SCAN+rVV10 is typically 20 to 30% too narrow, by our tests."], "values": {"mean_charges_e": {"Cs": 0.84, "Au": 0.01, "Sn": 1.56, "S": -0.81}, "charges_of_unlike_sites_e": {"S1": -0.95, "S2": -0.74}, "mean_basin_volumes_Å3": {"Cs": 39.9, "Au": 29.4, "Sn": 17.9, "S": 31.3}}, "structure": {"cell": {"a": 13.696, "b": 7.508, "c": 7.73, "beta": 114.17}, "sites": [["Cs", "4i", 0.1599, 0, 0.7631], ["Au", "4g", 0, 0.2204, 0], ["Sn", "4i", 0.4221, 0, 0.6178], ["S", "4i", 0.3827, 0, 0.2772], ["S", "8j", 0.1348, 0.2251, 0.3002]], "relaxed_in": "r²SCAN+rVV10", "starting_structure": "a calculated one from the Alexandria database"}, "ground_state": {"method": "r²SCAN+rVV10", "program": "our DFT code", "energy_above_hull_meV_per_atom": 23, "magnetic_order": "none"}, "run_times": {"this_property": ["Our DFT code, r²SCAN+rVV10 single point with Bader charges (12 atoms, 120 k-points): 15 s on 16 vCPUs (Intel Xeon)."]}}